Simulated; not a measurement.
{"formula": "AlTa7N8", "space_group": "Fm-3m", "property": "plasma frequency and Fermi velocity", "method": {"name": "r²SCAN", "program": "The DFT code and BoltzTraP2 26.3.1", "known_error": "In our tests on 28 metals, its plasma frequencies missed the measured ones by 13% in the median and were mostly too high, most of all in the magnets Fe and FeSn, at 1.7 and 2.6 times the measured."}, "notes": ["BoltzTraP2 interpolated the bands from 752 irreducible k-points. The sums over the Fermi surface are at 300 K, without spin–orbit coupling. The plasma frequency is Drude's, unscreened. All electrons are taken to have one mean free path λ, which isn't calculated. Correlations that make electrons heavier are left out."], "values": {"plasma_frequency_eV": 6.0, "rms_fermi_velocity_1e5_m_per_s": 5.75, "resistivity_times_mean_free_path_1e-16_ohm_m2": 8.51}, "structure": {"cell": {"a": 8.722}, "sites": [["Al", "4a", 0, 0, 0], ["Ta", "4b", 0.5, 0.5, 0.5], ["Ta", "24d", 0, 0.25, 0.25], ["N", "8c", 0.25, 0.25, 0.25], ["N", "24e", 0.2285, 0, 0]], "relaxed_in": "r²SCAN", "starting_structure": "an ordered model of a disordered alloy, made by putting other elements into a structure from the Materials Project or the Crystallography Open Database and relaxing it with the learned potential PET-OMat"}, "ground_state": {"method": "r²SCAN", "program": "dft", "energy_above_hull_meV_per_atom": 373, "magnetic_order": "none"}, "run_times": {"this_property": ["r²SCAN single point with band energies, 2 runs (16 atoms, 7×7×7 k-mesh): 9 s (bands at 22 k-points) and 13 s (bands at 56 k-points) on 4 vCPUs (Intel Xeon).", "r²SCAN single point with band energies, 7 runs (16 atoms, 7×7×7 k-mesh): from 5 s (bands at 120 k-points) to 25 s (bands at 752 k-points) on 16 vCPUs, summing to 86 s.", "BoltzTraP2, band interpolation and Boltzmann transport, 5 runs (16 atoms, 8 bands): from 12 s (56 irreducible k-points) to 18 s (752 irreducible k-points) on 4 vCPUs (Intel Xeon), summing to 69 s.", "Together these used 29 vCPU-minutes."]}}